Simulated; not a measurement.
{"formula": "C10H18Cl4CoN2O2", "space_group": "P-1", "property": "Bader charges", "method": {"name": "r²SCAN+rVV10, with Bader's analysis of the density", "program": "our DFT code", "known_error": "In our tests on over 100 crystals, our DFT code's and VASP's mean charges of an element differed by 0.01 e in the median, and by about 0.3 e at most, in perchlorates, where our DFT code's match a calculation with all the electrons."}, "notes": ["Sites are numbered by element in the order of the structure's list, and are given only where an element's atoms differ by 0.05 e or more.", "A Bader charge is not an oxidation state: in a salt it's usually smaller, and in an alloy it also counts how the atoms share the space.", "Our own script averages the atoms' charges, and gives any maximum of the density on a bond between two like atoms of a non-metal or metalloid to those atoms.", "The remaining notes are on the crystal's structure and ground state.", "Without a U, the gap in r²SCAN+rVV10 of a compound with moments on an open d shell can be several times too narrow.", "r²SCAN+rVV10 can choose the wrong magnetic order, or give one to a crystal that really has none."], "caution": "The crystal's structure or ground state is in some doubt; see the notes after the results.", "values": {"mean_charges_e": {"N": -1.11, "H": 0.25, "Co": 1.16, "C": 0.18, "O": -1.21, "Cl": -0.69}, "charges_of_unlike_sites_e": {"H1": 0.09, "H2": 0.14, "H3": 0.51, "H4": 0.12, "H5": 0.08, "H6": 0.09, "H7": 0.1, "H8": 0.09, "H9": 0.49, "H10": 0.13, "H11": 0.48, "H12": 0.11, "H13": 0.61, "H14": 0.08, "H15": 0.6, "H16": 0.6, "H17": 0.07, "H18": 0.08, "C1": 0.24, "C2": 0.21, "C3": 0.01, "C4": 0.54, "C5": 0.27, "C6": 0.0, "C7": 0.26, "C8": -0.01, "C9": -0.02, "C10": 0.28}, "mean_basin_volumes_Å3": {"N": 9.3, "H": 4.7, "Co": 12.5, "C": 9.6, "O": 17.1, "Cl": 32.4}}, "structure": {"cell": {"a": 7.318, "b": 7.877, "c": 13.708, "alpha": 91.84, "beta": 96.13, "gamma": 98.69}, "sites": [["N", "2i", 0.1335, 0.2533, 0.2058], ["N", "2i", 0.1522, 0.1526, 0.407], ["H", "2i", 0.0157, -0.0034, 0.2242], ["H", "2i", 0.0285, 0.4673, 0.2612], ["H", "2i", 0.0194, 0.0871, 0.4112], ["H", "2i", 0.0587, 0.3865, 0.4358], ["H", "2i", 0.107, 0.7352, 0.7233], ["H", "2i", 0.1628, 0.3763, 0.8809], ["H", "2i", 0.2308, 0.8381, 0.8626], ["H", "2i", 0.2367, 0.0238, 0.179], ["H", "2i", 0.2237, 0.1519, 0.4759], ["H", "2i", 0.2596, 0.9381, 0.3536], ["H", "2i", 0.2674, 0.3233, 0.2103], ["H", "2i", 0.2761, 0.4058, 0.3887], ["H", "2i", 0.2857, 0.8413, 0.5338], ["H", "2i", 0.3072, 0.3557, 0.0517], ["H", "2i", 0.3208, 0.7371, 0.1857], ["H", "2i", 0.3129, 0.9657, 0.6266], ["H", "2i", 0.3734, 0.8122, 0.0311], ["H", "2i", 0.3932, 0.143, 0.3402], ["Co", "2i", 0.3612, 0.3239, 0.678], ["C", "2i", 0.0339, 0.3353, 0.2808], ["C", "2i", 0.0464, 0.2602, 0.1045], ["C", "2i", 0.0783, 0.3295, 0.9376], ["C", "2i", 0.1141, 0.7136, 0.0847], ["C", "2i", 0.136, 0.3328, 0.3821], ["C", "2i", 0.1435, 0.7904, 0.9178], ["C", "2i", 0.1547, 0.0726, 0.2321], ["C", "2i", 0.1585, 0.3173, 0.0328], ["C", "2i", 0.2243, 0.7771, 0.0128], ["C", "2i", 0.2529, 0.0703, 0.3346], ["O", "2i", 0.188, 0.69, 0.177], ["O", "2i", 0.225, 0.9202, 0.5704], ["Cl", "2i", 0.0593, 0.2818, 0.6225], ["Cl", "2i", 0.4085, 0.1062, 0.7798], ["Cl", "2i", 0.4439, 0.5775, 0.7657], ["Cl", "2i", 0.4697, 0.708, 0.448]], "relaxed_in": "r²SCAN+rVV10", "starting_structure": "a measured one from the Crystallography Open Database"}, "ground_state": {"method": "r²SCAN+rVV10", "program": "our DFT code", "energy_above_hull_meV_per_atom": 138, "magnetic_order": "ferromagnetic", "kind_of_order_is_decided_in_this_method": false}, "notes_on_the_results": {"notes": ["The basins leave out 3% of the cell, where the density is under 0.001 electrons per bohr³.", "The remaining notes are on the crystal's structure and ground state.", "Its volume ends 6% smaller than in the measured structure from which it began. The calculation leaves out thermal and zero-point expansion.", "The magnetic order is undecided, since the lowest states are too close to rank with confidence.", "The gap depends on the order: in r²SCAN+rVV10 and on the same k-points, another state, with opposed spins and no net moment, has a gap that is 0.06 eV wider."]}, "run_times": {"this_property": ["Our DFT code, r²SCAN+rVV10 single point with Bader charges (74 atoms, 64 k-points, spin-polarised): 3.7 min on 16 vCPUs (Intel Xeon)."]}}